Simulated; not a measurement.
{"formula": "YInS3", "space_group": "Ama2", "property": "electronic permittivity and Born charges", "method": {"name": "HSE06 perturbation theory, with the ions held, on the structure from r²SCAN+rVV10", "program": "dft", "known_error": "In our tests of HSE06 on 19 crystals without moments, the electronic permittivity was typically 2% from the measured one, and at worst 35% too low."}, "notes": ["The indices and the reflectance, at normal incidence, hold well below the gap and above the vibrations, and the polarisability is by Clausius and Mossotti's relation. A single permittivity is a mean over directions, and the single index and the reflectance follow from the mean electronic permittivity. The principal indices are listed lowest first, and the birefringence is their spread.", "Tensors have x along a and y in the plane of a and b, and a Born tensor is that of the atom at its site's listed position, with a row for each direction of the field. An element's sites are numbered in the structure's order.", "The structure's stability wasn't tested in HSE06.", "The remaining notes are on the crystal's structure and ground state.", "The gap in r²SCAN+rVV10 is typically 20 to 30% too narrow, by our tests."], "caution": "The crystal's structure or ground state is in some doubt; see the notes after the results.", "structure": {"cell": {"a": 4.044, "b": 20.574, "c": 6.527}, "sites": [["Y", "4b", 0.25, 0.1706, 0], ["In", "4b", 0.25, 0.3838, 0.0576], ["S", "4b", 0.25, 0.0697, 0.7198], ["S", "4b", 0.25, 0.2763, 0.2554], ["S", "4b", 0.25, 0.3911, 0.6892]], "relaxed_in": "r²SCAN+rVV10", "starting_structure": "a guess, made by putting other elements into a known structure and scaling its cell"}, "values": {"electronic_permittivity": 4.86, "refractive_index": 2.2, "principal_refractive_indices": [2.02, 2.284, 2.297], "birefringence": 0.277, "reflectance_below_the_gap": 0.141, "electronic_polarisability_Å3_per_formula_unit": 18.2, "electronic_permittivity_tensor": [[5.22, 0, 0], [0, 4.08, 0], [0, 0, 5.28]], "born_charges_e": [{"site": "Y", "mean": 3.56, "tensor": [[4.13, 0, 0], [0, 2.58, 0.68], [0, 0, 3.98]]}, {"site": "In", "mean": 2.74, "tensor": [[3.08, 0, 0], [0, 1.99, 0.14], [0, -0.16, 3.15]]}, {"site": "S1", "mean": -1.91, "tensor": [[-2.6, 0, 0], [0, -1.3, -0.21], [0, -0.39, -1.81]]}, {"site": "S2", "mean": -2.28, "tensor": [[-2.16, 0, 0], [0, -2.25, -0.29], [0, -0.53, -2.44]]}, {"site": "S3", "mean": -2.11, "tensor": [[-2.45, 0, 0], [0, -1.02, -0.38], [0, -0.74, -2.88]]}]}, "ground_state": {"method": "r²SCAN+rVV10", "program": "dft", "energy_above_hull_meV_per_atom": 71, "magnetic_order": "none"}, "notes_on_the_results": {"notes": ["Light that passes straight through the layers has indices of 2.284 and 2.297, which differ by 0.013.", "The remaining notes are on the crystal's structure and ground state.", "In a separate calculation of its elastic constants at 0 K, a strain lowered the structure's energy, so it came out mechanically unstable. These values are for it undistorted."]}, "run_times": {"this_property": ["HSE06 single point (10 atoms, 18 k-points): 19 s on 16 vCPUs (Intel Xeon).", "HSE06 DFPT permittivity and Born charges with their ground state (10 atoms, 18 k-points, further k-points of its own for the field's response): 4.8 min on 16 vCPUs (Intel Xeon).", "Together these used 82 vCPU-minutes."]}}